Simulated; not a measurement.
{"formula": "TaCoP", "space_group": "Pnma", "property": "orbital make-up of the electronic states", "method": {"name": "r²SCAN, with Löwdin's projections of the states", "program": "our DFT code", "known_error": "In our tests on 61 crystals, our DFT code and VASP agreed within 0.05 eV on a centre and 1 point on a share nine times in ten, but another choice of orbitals often changes a share by 10 to 60% of itself, and typically moves a centre by 0.1 eV, or by 0.3 for an early metal's d and 0.7 for a metal's p."}, "notes": ["Our DFT code projects the states on free atoms' orbitals, made orthogonal by Löwdin's method, and our own script averages over energy, so counts and shares are approximate.", "A shell's centre is the mean energy of the middle 80% of its filled states, over all its element's atoms, and its marks are the means around their 10% and 90% points. Its count includes its share of the bonds, so a formally empty shell has one too.", "Energies are from the Fermi level, and states are counted down to −12 eV, or −17 for Ta 5d and P 3p. A shell may have gaps between its marks, so its centre is a mean and needn't be a level. Weight in a distant band can pull a mark far out, and the centre too.", "Densities of states are of both spins, and are converged to about 5%, except beside narrow peaks and in dips. Those at the Fermi level are averaged over about 0.1 eV, so beside a steep edge they take in its tail.", "The rest of the states lies in shells that aren't named, such as most elements' outer s, or in no orbital, as between the atoms. Most metals' empty p shells aren't projected on, so their neighbours' counts and shares take in part of that weight.", "These states are calculated without spin–orbit coupling, which would split Ta 5d.", "The remaining notes are on the crystal's structure and ground state.", "r²SCAN can give a metal moments that are too large, or that the real one lacks, and can choose the wrong order."], "values": {"filled_shells": {"Ta 5d": {"electrons_per_atom": 4.3, "centre_eV": -3.71, "lower_mark_eV": -8.7, "upper_mark_eV": -0.8}, "Co 3d": {"electrons_per_atom": 7.9, "centre_eV": -2.58, "lower_mark_eV": -5.1, "upper_mark_eV": -1.0}, "P 3p": {"electrons_per_atom": 3.6, "centre_eV": -6.15, "lower_mark_eV": -8.2, "upper_mark_eV": -3.5}}, "states_at_the_fermi_level_per_eV_per_atom": 0.43, "mean_states_per_eV_per_atom_in_ranges_from_the_fermi_level": {"−1.5 to 0 eV": 0.6, "−0.3 to 0 eV": 0.42, "0 to 0.3 eV": 0.43, "0 to 1.5 eV": 0.57}, "shares_at_the_fermi_level_percent": {"Co 3d": 44, "Ta 5d": 44, "P 3p": 6, "the rest": 6}, "states_at_the_fermi_level_per_eV_per_atom_of_its_element": {"Ta 5d": 0.56, "Co 3d": 0.57, "P 3p": 0.079}}, "structure": {"cell": {"a": 6.073, "b": 3.566, "c": 6.94}, "sites": [["Ta", "4c", 0.0223, 0.25, 0.1716], ["Co", "4c", 0.1439, 0.25, 0.5656], ["P", "4c", 0.2795, 0.25, 0.8796]], "relaxed_in": "r²SCAN", "starting_structure": "a calculated one from the Materials Project"}, "ground_state": {"method": "r²SCAN", "program": "our DFT code", "energy_above_hull_meV_per_atom": 0, "magnetic_order": "ferromagnetic"}, "notes_on_the_results": {"notes": ["Within 1.5 eV of the Fermi level the density of states, per eV and atom and averaged over about 0.1 eV, is highest (1.18) at the lower end of that range. Within 1.5 eV of the Fermi level it is lowest (0.41) at −0.35 eV."]}, "run_times": {"this_property": ["Our DFT code, r²SCAN single point with density of states (12 atoms, 300 k-points, 1,980-point k-mesh for the density of states, spin-polarised): 46 s on 16 vCPUs (AMD EPYC)."]}}